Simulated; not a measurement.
{"material": "amorphous SiO₂/largely crystalline HfO₂ with an oxide layer of 50% La and 50% Na", "family": "dipole layers between amorphous silica and largely crystalline hafnia", "design": {"dopant": "Na", "codopant": "La", "share": 50}, "added_cations_1e14_per_cm2": {"La": 3.63, "Na": 3.63}, "method": "Learned potentials made this structure. NEP89 quenched the two films, and PET-MAD relaxed them, and then, with every mass set to 25 u, melted the middle of the stack at 5000 K, held it at 3200 K for 4.5 ps, cooled it to 1400 K in 9 ps and then to 100 K, and relaxed it. r²SCAN at 500 eV (PAW, Γ point, dipole correction) then relaxed it for up to 12 steps, towards 0.12 eV/Å. Atoms tagged 0 stayed where the potentials put them, and those tagged 2 moved as one body. The undoped stacks' and crystalline oxides' values were calculated beforehand in the DFT code, with the same PAW files. A threshold shift is the vacuum step of a blank, which is the same stack with a layer of HfO₂, less this stack's.", "check_against_measurements": "This method missed its check: for six elements, differences between mean shifts were 0.32 V off, where 0.25 was allowed and predicting no change gives 0.44. That supports a large change's direction, and not its size. The other quantities are unchecked. No measured shift was compared for Na.", "limits": "There is no silicon channel, gate metal or fixed charge, and the layer was put at the interface by hand. The potentials have no explicit long-range electrostatics. PET-MAD's energies favour large dipoles more than r²SCAN's do, so it probably exaggerates differences between layers. The slab's free faces can set its gap. The melt's height is fixed by an assumed volume for each oxide, which the added thickness mostly repeats.", "note": "This is one small glass. Its step scatters from glass to glass by 0.6 to 1.2 V, depending on the layer, so only the mean of many is a prediction. A state's shares are as the DFT code divides it among the atoms, and another division would give other shares.", "zero_of_the_shifts": "The blank only adds HfO₂ to HfO₂, which should shift nothing, yet its vacuum step lies 0.26 ± 0.05 V from that of the stack with no layer, for an unknown cause. So the zero of these shifts is unsure by about that much, and those from the blank were mostly more negative than the measured ones.", "threshold_shift_of_all_cells_V": {"mean": -1.167, "standard_error": 0.083, "cells": 125, "mean_from_the_stack_with_no_layer": -0.897}, "r2SCAN": {"vacuum_step_hafnia_less_silica_eV": 0.236, "slab_gap_eV": 3.96, "highest_filled_state_shares": {"O": 0.95, "Si": 0.0, "Hf": 0.05, "Na": 0.0, "La": 0.0}, "lowest_empty_state_shares": {"O": 0.67, "Si": 0.19, "Hf": 0.0, "Na": 0.12, "La": 0.01}, "threshold_shift_V": -1.602, "largest_force_left_eV_per_angstrom": 0.071, "dopants": {"La": {"effective_coordination_number": 5.39, "oxygen_bond_angstrom": 2.412, "share_of_its_oxygens_on_Si": 0.71, "share_of_its_oxygens_on_Hf": 0.38}, "Na": {"effective_coordination_number": 3.91, "oxygen_bond_angstrom": 2.391, "share_of_its_oxygens_on_Si": 0.8, "share_of_its_oxygens_on_Hf": 0.27}}, "Si_O_Si_bridges": 40, "oxygens_on_one_Si": 16, "O_O_bonds": 0}, "structure_from_the_learned_potentials": {"cell_angstrom": [10.5, 10.5, 29.0], "elements": "O O O O O Si Si O Si Si Si Si O O O O O O Si O O O Si O Si Si O Si Si O O O O O O Si O O O O Si O O O O Si Si Si O O O Si Si Si O O O O O O O Si O O O Si O O Si Si O O Hf O O O Hf Hf O O O O Hf O O Hf O O Hf O Hf O O O Hf O O O O O Hf Hf O O O O O O O Hf O O O O O O O Hf Hf Hf Hf O O O O O Hf O O Hf Hf O O Hf Hf O O Hf Hf O Hf Hf O O O Na Na O O Na O La La O La La O O Na O", "tags": "0001110111010010110000111011001110100011000101001010110000100111100011111221121121211121112222111222211222222112111211222111222222121121121112211111111111111111", "positions_angstrom": [[0.65, 7.372, 8.744], [7.923, 1.244, 8.972], [8.606, 9.774, 5.959], [4.648, 4.563, 10.469], [3.093, 10.346, 10.934], [7.496, 7.114, 10.084], [7.054, 9.508, 6.402], [6.463, 8.239, 10.488], [8.262, 2.828, 9.34], [6.179, 4.441, 11.125], [3.577, 5.791, 7.334], [8.886, 8.478, 14.95], [9.646, 9.429, 8.267], [1.666, 3.479, 5.407], [9.042, 7.688, 10.283], [0.365, 2.667, 7.505], [8.587, 7.716, 13.569], [2.833, 6.154, 11.477], [6.63, 6.561, 7.137], [2.725, 1.775, 7.029], [2.504, 6.864, 6.735], [7.392, 6.573, 8.582], [3.209, 6.35, 13.096], [0.985, 1.474, 11.345], [9.776, 3.239, 14.018], [6.426, 0.661, 8.71], [5.415, 0.512, 9.969], [0.479, 3.037, 11.109], [10.016, 9.482, 6.699], [9.395, 3.806, 5.635], [9.725, 2.999, 10.052], [7.081, 5.849, 11.045], [5.372, 10.011, 12.388], [0.58, 0.2, 6.516], [8.45, 2.344, 13.91], [1.262, 1.297, 7.519], [8.175, 3.65, 7.948], [7.003, 2.709, 5.708], [7.043, 3.354, 10.26], [2.66, 5.19, 14.053], [0.353, 3.848, 6.359], [1.536, 0.612, 8.947], [5.041, 6.431, 7.426], [4.381, 1.898, 12.235], [3.737, 4.37, 6.589], [3.192, 8.655, 14.978], [5.783, 1.675, 6.018], [3.136, 2.977, 6.024], [2.637, 7.856, 13.606], [4.432, 2.27, 5.29], [9.399, 7.376, 16.09], [7.929, 3.869, 6.361], [3.06, 4.967, 10.349], [1.574, 0.22, 10.501], [6.676, 9.743, 7.975], [6.801, 7.912, 6.232], [5.627, 1.62, 7.652], [6.175, 0.134, 5.576], [5.701, 9.222, 17.42], [0.434, 5.36, 6.975], [0.163, 8.031, 6.282], [10.208, 8.483, 9.479], [0.59, 9.366, 10.583], [6.112, 4.032, 12.642], [10.025, 9.582, 14.794], [0.928, 6.899, 7.188], [2.892, 5.455, 8.766], [7.207, 5.324, 6.25], [4.584, 0.533, 11.453], [6.081, 8.67, 15.964], [1.837, 3.864, 10.601], [4.869, 8.863, 14.883], [8.395, 0.129, 19.517], [1.501, 0.121, 21.697], [10.245, 8.226, 23.707], [6.706, 6.529, 20.089], [8.108, 5.383, 16.129], [3.248, 1.537, 22.18], [4.794, 6.442, 13.374], [10.284, 0.825, 19.949], [6.749, 0.168, 23.651], [8.333, 6.41, 18.075], [10.246, 6.786, 22.183], [6.539, 7.095, 16.196], [3.331, 1.229, 20.107], [8.626, 5.045, 19.603], [4.996, 7.9, 21.893], [1.034, 9.113, 18.28], [1.671, 0.189, 19.492], [6.607, 4.432, 15.341], [4.997, 9.374, 23.282], [8.508, 5.372, 21.697], [3.247, 0.168, 23.653], [8.494, 7.898, 21.895], [3.495, 2.728, 17.655], [2.212, 4.245, 17.499], [4.008, 2.919, 15.713], [6.743, 8.226, 23.71], [4.997, 2.652, 21.89], [6.749, 5.417, 23.652], [4.997, 4.123, 23.28], [1.655, 4.91, 19.406], [5.15, 1.43, 18.027], [10.25, 5.417, 23.657], [3.247, 5.418, 23.655], [3.248, 8.228, 23.707], [8.508, 0.12, 21.697], [1.5, 5.37, 21.698], [10.249, 0.166, 23.655], [10.123, 7.621, 18.16], [10.028, 6.736, 19.989], [8.498, 2.649, 21.895], [3.13, 6.468, 19.99], [2.412, 10.014, 15.187], [3.397, 3.874, 19.675], [1.497, 7.899, 21.896], [1.333, 6.503, 18.059], [3.004, 7.67, 18.285], [3.246, 6.788, 22.182], [6.745, 6.788, 22.183], [1.498, 9.373, 23.282], [6.604, 9.32, 19.838], [6.834, 4.0, 19.867], [8.63, 8.967, 18.399], [5.002, 0.125, 21.696], [10.249, 2.976, 23.704], [8.498, 9.372, 23.282], [6.746, 2.978, 23.706], [1.5, 2.649, 21.893], [1.5, 4.122, 23.282], [6.786, 7.792, 18.542], [3.25, 2.977, 23.706], [3.42, 9.334, 19.285], [5.005, 5.141, 19.598], [6.746, 1.539, 22.181], [10.347, 4.092, 19.562], [10.452, 3.617, 12.516], [8.501, 4.122, 23.281], [5.02, 0.094, 19.54], [6.757, 1.368, 20.056], [6.817, 2.661, 18.344], [10.249, 1.536, 22.18], [4.998, 5.373, 21.696], [5.236, 4.048, 17.842], [9.484, 4.637, 14.868], [4.589, 8.775, 9.46], [2.642, 2.82, 13.656], [8.2, 4.031, 17.614], [7.421, 9.298, 15.263], [0.375, 8.455, 12.906], [3.119, 7.6, 16.233], [0.571, 0.641, 16.037], [6.37, 8.038, 12.837], [0.534, 2.535, 14.789], [6.152, 2.374, 14.015], [4.539, 5.296, 15.759], [8.218, 1.271, 17.927], [4.88, 6.726, 18.229], [1.099, 4.9, 15.689], [1.974, 1.32, 17.854]]}, "structure_after_r2SCAN": {"cell_angstrom": [10.5, 10.5, 29.0], "elements": "O O O O O Si Si O Si Si Si Si O O O O O O Si O O O Si O Si Si O Si Si O O O O O O Si O O O O Si O O O O Si Si Si O O O Si Si Si O O O O O O O Si O O O Si O O Si Si O O Hf O O O Hf Hf O O O O Hf O O Hf O O Hf O Hf O O O Hf O O O O O Hf Hf O O O O O O O Hf O O O O O O O Hf Hf Hf Hf O O O O O Hf O O Hf Hf O O Hf Hf O O Hf Hf O Hf Hf O O O Na Na O O Na O La La O La La O O Na O", "tags": "0001110111010010110000111011001110100011000101001010110000100111100011111221121121211121112222111222211222222112111211222111222222121121121112211111111111111111", "positions_angstrom": [[0.65, 7.372, 8.744], [7.923, 1.244, 8.972], [8.606, 9.774, 5.959], [4.641, 4.526, 10.402], [3.096, 10.222, 10.88], [7.466, 7.095, 10.094], [7.054, 9.508, 6.402], [6.413, 8.221, 10.457], [8.265, 2.818, 9.332], [6.149, 4.405, 11.098], [3.577, 5.791, 7.334], [8.75, 8.14, 14.816], [9.646, 9.429, 8.267], [1.666, 3.479, 5.407], [9.014, 7.681, 10.277], [0.365, 2.667, 7.505], [8.411, 7.459, 13.401], [2.747, 6.053, 11.413], [6.63, 6.561, 7.137], [2.725, 1.775, 7.029], [2.504, 6.864, 6.735], [7.392, 6.573, 8.582], [3.13, 6.198, 13.022], [0.996, 1.401, 11.334], [9.72, 2.992, 13.865], [6.426, 0.661, 8.71], [5.389, 0.476, 9.931], [0.496, 2.957, 11.05], [10.016, 9.482, 6.699], [9.395, 3.806, 5.635], [9.741, 2.94, 9.998], [7.034, 5.821, 11.025], [5.416, 10.18, 12.423], [0.58, 0.2, 6.516], [8.406, 2.1, 13.677], [1.262, 1.297, 7.519], [8.175, 3.65, 7.948], [7.003, 2.709, 5.708], [7.038, 3.343, 10.223], [2.596, 4.996, 13.934], [0.353, 3.848, 6.359], [1.536, 0.612, 8.947], [5.041, 6.431, 7.426], [4.196, 1.916, 12.038], [3.737, 4.37, 6.589], [3.044, 8.442, 14.907], [5.783, 1.675, 6.018], [3.136, 2.977, 6.024], [2.515, 7.682, 13.51], [4.432, 2.27, 5.29], [9.263, 7.0, 15.899], [7.929, 3.869, 6.361], [3.046, 4.885, 10.308], [1.577, 0.154, 10.487], [6.676, 9.743, 7.975], [6.801, 7.912, 6.232], [5.627, 1.62, 7.652], [6.175, 0.134, 5.576], [5.551, 8.843, 17.343], [0.434, 5.36, 6.975], [0.163, 8.031, 6.282], [10.183, 8.463, 9.473], [0.576, 9.326, 10.567], [6.064, 3.925, 12.582], [9.884, 9.247, 14.678], [0.928, 6.899, 7.188], [2.892, 5.455, 8.766], [7.207, 5.324, 6.25], [4.529, 0.521, 11.384], [5.931, 8.356, 15.866], [1.835, 3.764, 10.498], [4.725, 8.678, 14.804], [8.315, -0.333, 19.301], [1.414, -0.4, 21.464], [10.158, 7.706, 23.474], [6.606, 6.022, 19.86], [8.0, 5.004, 15.964], [3.161, 1.017, 21.948], [4.714, 6.329, 13.26], [10.194, 0.362, 19.731], [6.663, -0.353, 23.419], [8.23, 5.963, 17.881], [10.159, 6.265, 21.951], [6.39, 6.781, 16.046], [3.271, 0.742, 19.877], [8.556, 4.554, 19.369], [4.91, 7.38, 21.66], [0.937, 8.639, 18.136], [1.6, -0.252, 19.278], [6.495, 4.087, 15.204], [4.911, 8.853, 23.049], [8.422, 4.852, 21.465], [3.16, -0.352, 23.42], [8.407, 7.378, 21.663], [3.441, 2.274, 17.368], [2.298, 3.912, 17.209], [3.993, 2.52, 15.449], [6.657, 7.706, 23.477], [4.91, 2.131, 21.657], [6.662, 4.896, 23.42], [4.911, 3.603, 23.048], [1.592, 4.436, 19.157], [5.066, 0.988, 17.791], [10.163, 4.897, 23.424], [3.161, 4.898, 23.422], [3.161, 7.708, 23.475], [8.422, -0.4, 21.465], [1.413, 4.85, 21.465], [10.163, -0.354, 23.422], [10.023, 7.173, 17.962], [9.934, 6.242, 19.767], [8.411, 2.129, 21.662], [3.013, 5.973, 19.769], [2.247, 9.777, 15.144], [3.298, 3.374, 19.442], [1.41, 7.378, 21.664], [1.206, 6.04, 17.806], [2.87, 7.227, 18.118], [3.159, 6.268, 21.949], [6.658, 6.267, 21.951], [1.411, 8.853, 23.05], [6.528, 8.834, 19.677], [6.76, 3.503, 19.644], [8.527, 8.508, 18.206], [4.915, -0.396, 21.464], [10.162, 2.456, 23.472], [8.411, 8.852, 23.05], [6.659, 2.457, 23.473], [1.413, 2.128, 21.66], [1.413, 3.602, 23.049], [6.683, 7.335, 18.377], [3.163, 2.456, 23.474], [3.314, 8.868, 19.105], [4.914, 4.643, 19.373], [6.66, 1.019, 21.949], [10.286, 3.615, 19.27], [10.446, 3.525, 12.442], [8.414, 3.602, 23.049], [4.945, -0.391, 19.29], [6.671, 0.883, 19.805], [6.744, 2.196, 18.11], [10.162, 1.015, 21.948], [4.912, 4.853, 21.463], [5.171, 3.584, 17.627], [9.422, 4.353, 14.747], [4.57, 8.756, 9.377], [2.525, 2.591, 13.58], [8.127, 3.58, 17.393], [7.289, 8.965, 15.173], [0.236, 8.19, 12.782], [3.018, 7.303, 16.084], [0.304, 0.393, 15.93], [6.225, 8.009, 12.792], [0.447, 2.238, 14.632], [6.043, 2.107, 13.804], [4.419, 4.964, 15.645], [8.17, 0.805, 17.689], [4.756, 6.259, 18.023], [1.01, 4.782, 15.566], [1.86, 0.934, 17.657]]}, "run_times": ["melt and quench of 2 cells with the learned potential PET-MAD, 64 runs (160 atoms): 2,275 to 6,032 s each on 4 vCPUs (AMD EPYC, Intel Xeon).", "r²SCAN relaxation, 125 runs (160 atoms): 146 to 963 s each on 16 vCPUs (AMD EPYC, Intel Xeon).", "HSE06 single point, 4 runs (160 atoms): 442 to 851 s each on 16 vCPUs (AMD EPYC, Intel Xeon)."]}